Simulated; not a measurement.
{"series": "The ions of ZrCp₂₋ₙ(NH2)ₙ, in the gas", "what_changes": "the number of Cp ligands that NH2 replaces, n", "about": "These values are gathered from the members' own records, and the series may have further members that aren't given here. A pair of members is compared in the methods that have both. The methods disagree on it if two put it in opposite orders, each by more than any stated margin, and it's otherwise too close to tell if one is within that margin. Signs are counted likewise. A percentage is null where the mean size is within the margin. Agreement between methods doesn't show that they're right.", "quantities": [{"quantity": "the vertical ionisation energy, in eV", "methods_and_checks": ["Single points in PySCF, in a triple-zeta basis with diffuse functions (quadruple zeta for CCSD(T)), on ωB97X-D3(BJ) structures, with a shared spin–orbit shift and, unless the value is vertical, zero-point energy. A member may never have been made. The check that follows covers only the members that are marked as within it. On 24 measured vertical ionisation energies of transition metals' compounds (d⁰ and d¹⁰ halides and oxides, metallocenes and two carbonyls), ωB97M-V is off by a mean of 0.22 eV (2.3%), which passes the limit of 5% that was set beforehand, as do its trends."], "members": [{"member": "ZrCp2", "ωB97M-V": 5.26, "PBE0-D3(BJ)": 5.34, "r²SCAN-D4": 5.42, "B2GP-PLYP-D3(BJ)": 5.27}, {"member": "ZrCp(NH2)", "ωB97M-V": 5.63, "PBE0-D3(BJ)": 5.76, "r²SCAN-D4": 5.87, "B2GP-PLYP-D3(BJ)": 5.74, "CCSD(T)": 5.83}, {"member": "Zr(NH2)2", "note": "The methods disagree on the spin of Zr(NH2)2: the triplet is lower in PBE0-D3(BJ) and r²SCAN-D4, by up to 0.05 eV. The relaxed Zr(NH2)2 is taken as the singlet in every method. The lowest state of Zr(NH2)2⁺ at the neutral's structure differs from the neutral's by more than one electron's orbital, so a spectrum's first strong band may be another's. Its own record has more doubts.", "ωB97M-V": 6.07, "PBE0-D3(BJ)": 6.08, "r²SCAN-D4": 6.1, "B2GP-PLYP-D3(BJ)": 6.09, "CCSD(T)": 6.26}], "agreement": {"margin": 0.05, "all methods": {"on_each_member's_sign": {"agree": 3, "disagree": 0}, "on_each_pair's_order": {"agree": 3, "disagree": 0}}, "PBE0-D3(BJ) against ωB97M-V": {"on_each_member's_sign": {"agree": 3, "disagree": 0}, "on_each_pair's_order": {"agree": 3, "disagree": 0}, "mean_difference": 0.0733, "mean_absolute_difference_as_percent_of_the_mean_size": 1.3, "mean_absolute_difference_in_changes_between_members_as_percent_of_their_mean_size": 14.8}, "r²SCAN-D4 against ωB97M-V": {"on_each_member's_sign": {"agree": 3, "disagree": 0}, "on_each_pair's_order": {"agree": 3, "disagree": 0}, "mean_difference": 0.143, "mean_absolute_difference_as_percent_of_the_mean_size": 2.5, "mean_absolute_difference_in_changes_between_members_as_percent_of_their_mean_size": 25.9}, "B2GP-PLYP-D3(BJ) against ωB97M-V": {"on_each_member's_sign": {"agree": 3, "disagree": 0}, "on_each_pair's_order": {"agree": 3, "disagree": 0}, "mean_difference": 0.0467, "mean_absolute_difference_as_percent_of_the_mean_size": 0.8, "mean_absolute_difference_in_changes_between_members_as_percent_of_their_mean_size": 12.3}, "CCSD(T) against ωB97M-V": {"on_each_member's_sign": {"agree": 2, "disagree": 0}, "on_each_pair's_order": {"agree": 1, "disagree": 0}, "mean_difference": 0.195, "mean_absolute_difference_as_percent_of_the_mean_size": 3.3, "mean_absolute_difference_in_changes_between_members_as_percent_of_their_mean_size": 2.3}}}, {"quantity": "the adiabatic ionisation energy, in eV", "methods_and_checks": ["Single points in PySCF, in a triple-zeta basis with diffuse functions (quadruple zeta for CCSD(T)), on ωB97X-D3(BJ) structures, with a shared spin–orbit shift and, unless the value is vertical, zero-point energy. A member may never have been made. Each ion has the lowest form that any start reached. Other isomers weren't searched for, and may lie lower. The check that follows covers only the members that are marked as within it. On 23 measured adiabatic ionisation energies of transition metals' compounds (small oxides, carbonyls, Cp compounds and three monofluorides), ωB97M-V is off by a mean of 0.22 eV (2.9%), which passes the limit of 5% that was set beforehand, as do its trends."], "members": [{"member": "ZrCp2", "ωB97M-V": 5.2, "PBE0-D3(BJ)": 5.25, "r²SCAN-D4": 5.32, "B2GP-PLYP-D3(BJ)": 5.19}, {"member": "ZrCp(NH2)", "ωB97M-V": 5.61, "PBE0-D3(BJ)": 5.71, "r²SCAN-D4": 5.82, "B2GP-PLYP-D3(BJ)": 5.72, "CCSD(T)": 5.8}, {"member": "Zr(NH2)2", "note": "The methods disagree on the spin of Zr(NH2)2: the triplet is lower in PBE0-D3(BJ) and r²SCAN-D4, by up to 0.05 eV. The relaxed Zr(NH2)2 is taken as the singlet in every method. In ωB97M-V, Zr(NH2)2 is a mixture of spins (⟨S²⟩ is 0.58, against 0.00 for a pure singlet), and no energy is corrected for that.", "ωB97M-V": 5.98, "PBE0-D3(BJ)": 5.92, "r²SCAN-D4": 5.92, "B2GP-PLYP-D3(BJ)": 5.92, "CCSD(T)": 6.04}], "agreement": {"margin": 0.05, "all methods": {"on_each_member's_sign": {"agree": 3, "disagree": 0}, "on_each_pair's_order": {"agree": 3, "disagree": 0}}, "PBE0-D3(BJ) against ωB97M-V": {"on_each_member's_sign": {"agree": 3, "disagree": 0}, "on_each_pair's_order": {"agree": 3, "disagree": 0}, "mean_difference": 0.03, "mean_absolute_difference_as_percent_of_the_mean_size": 1.3, "mean_absolute_difference_in_changes_between_members_as_percent_of_their_mean_size": 20.5}, "r²SCAN-D4 against ωB97M-V": {"on_each_member's_sign": {"agree": 3, "disagree": 0}, "on_each_pair's_order": {"agree": 3, "disagree": 0}, "mean_difference": 0.09, "mean_absolute_difference_as_percent_of_the_mean_size": 2.3, "mean_absolute_difference_in_changes_between_members_as_percent_of_their_mean_size": 34.6}, "B2GP-PLYP-D3(BJ) against ωB97M-V": {"on_each_member's_sign": {"agree": 3, "disagree": 0}, "on_each_pair's_order": {"agree": 3, "disagree": 0}, "mean_difference": 0.0133, "mean_absolute_difference_as_percent_of_the_mean_size": 1.1, "mean_absolute_difference_in_changes_between_members_as_percent_of_their_mean_size": 21.8}, "CCSD(T) against ωB97M-V": {"on_each_member's_sign": {"agree": 2, "disagree": 0}, "on_each_pair's_order": {"agree": 1, "disagree": 0}, "mean_difference": 0.125, "mean_absolute_difference_as_percent_of_the_mean_size": 2.2, "mean_absolute_difference_in_changes_between_members_as_percent_of_their_mean_size": 35.1}}}, {"quantity": "the adiabatic electron affinity, in eV", "methods_and_checks": ["Single points in PySCF, in a triple-zeta basis with diffuse functions (quadruple zeta for CCSD(T)), on ωB97X-D3(BJ) structures, with a shared spin–orbit shift and, unless the value is vertical, zero-point energy. A member may never have been made. Each ion has the lowest form that any start reached. Other isomers weren't searched for, and may lie lower. The check that follows covers only the members that are marked as within it. On 36 measured adiabatic electron affinities of transition metals' compounds (mostly oxides and carbonyls, with only two halides), ωB97M-V is off by a mean of 0.20 eV (9.8%), which passes the limit of 12% that was set beforehand, as do its trends."], "members": [{"member": "ZrCp2", "ωB97M-V": 0.27, "PBE0-D3(BJ)": 0.43, "r²SCAN-D4": 0.52, "B2GP-PLYP-D3(BJ)": 0.37}, {"member": "ZrCp(NH2)", "note": "The methods disagree on the spin of ZrCp(NH2)⁻: the quartet is lower in PBE0-D3(BJ) and r²SCAN-D4, by up to 0.07 eV. The relaxed ZrCp(NH2)⁻ is taken as the doublet in every method. In the reference determinant of CCSD(T), ZrCp(NH2)⁻ is a mixture of spins (⟨S²⟩ is 0.99, against 0.75 for a pure doublet), which makes CCSD(T) and B2GP-PLYP-D3(BJ) less sure.", "ωB97M-V": 0.39, "PBE0-D3(BJ)": 0.28, "r²SCAN-D4": 0.35, "B2GP-PLYP-D3(BJ)": 0.22, "CCSD(T)": 0.5}, {"member": "Zr(NH2)2", "note": "The methods disagree on the spin of Zr(NH2)2: the triplet is lower in PBE0-D3(BJ) and r²SCAN-D4, by up to 0.05 eV. The relaxed Zr(NH2)2 is taken as the singlet in every method. In ωB97M-V, Zr(NH2)2 is a mixture of spins (⟨S²⟩ is 0.58, against 0.00 for a pure singlet), and no energy is corrected for that. Its own record has more doubts.", "ωB97M-V": 0.49, "PBE0-D3(BJ)": 0.45, "r²SCAN-D4": 0.4, "B2GP-PLYP-D3(BJ)": 0.51, "CCSD(T)": 0.62}], "agreement": {"margin": 0.05, "all methods": {"on_each_member's_sign": {"agree": 3, "disagree": 0}, "on_each_pair's_order": {"agree": 0, "disagree": 2, "too_close_to_tell": 1}}, "PBE0-D3(BJ) against ωB97M-V": {"on_each_member's_sign": {"agree": 3, "disagree": 0}, "on_each_pair's_order": {"agree": 1, "disagree": 1, "too_close_to_tell": 1}, "mean_difference": 0.00333, "mean_absolute_difference_as_percent_of_the_mean_size": 27.0, "mean_absolute_difference_in_changes_between_members_as_percent_of_their_mean_size": 122.7}, "r²SCAN-D4 against ωB97M-V": {"on_each_member's_sign": {"agree": 3, "disagree": 0}, "on_each_pair's_order": {"agree": 0, "disagree": 2, "too_close_to_tell": 1}, "mean_difference": 0.04, "mean_absolute_difference_as_percent_of_the_mean_size": 33.0, "mean_absolute_difference_in_changes_between_members_as_percent_of_their_mean_size": 154.5}, "B2GP-PLYP-D3(BJ) against ωB97M-V": {"on_each_member's_sign": {"agree": 3, "disagree": 0}, "on_each_pair's_order": {"agree": 2, "disagree": 1}, "mean_difference": -0.0167, "mean_absolute_difference_as_percent_of_the_mean_size": 25.2, "mean_absolute_difference_in_changes_between_members_as_percent_of_their_mean_size": 122.7}, "CCSD(T) against ωB97M-V": {"on_each_member's_sign": {"agree": 2, "disagree": 0}, "on_each_pair's_order": {"agree": 1, "disagree": 0}, "mean_difference": 0.12, "mean_absolute_difference_as_percent_of_the_mean_size": 27.3, "mean_absolute_difference_in_changes_between_members_as_percent_of_their_mean_size": 20.0}}}, {"quantity": "the peak of the total cross section for ionisation by electrons, in Å²", "methods_and_checks": ["The binary-encounter-Bethe (BEB) model, on PySCF's Hartree–Fock orbitals with its threshold moved to DFT's ionisation energy, or on G₀W₀'s levels from ωB97X-D3(BJ). Both have core potentials beyond Ne. On 1 measured peak cross section of a transition metal's compound, BEB on Hartree–Fock's levels is off by 0.30 Å² (2.0%), but that is too few to judge."], "members": [{"member": "ZrCp2", "BEB on Hartree–Fock's levels": 27.9, "BEB on G₀W₀'s levels": 32.0}, {"member": "ZrCp(NH2)", "BEB on Hartree–Fock's levels": 19.1, "BEB on G₀W₀'s levels": 21.9}, {"member": "Zr(NH2)2", "note": "The methods disagree on the spin of Zr(NH2)2: the triplet is lower in PBE0-D3(BJ) and r²SCAN-D4, by up to 0.05 eV. The relaxed Zr(NH2)2 is taken as the singlet in every method. In ωB97M-V, Zr(NH2)2 is a mixture of spins (⟨S²⟩ is 0.58, against 0.00 for a pure singlet), and no energy is corrected for that.", "BEB on Hartree–Fock's levels": 11.2, "BEB on G₀W₀'s levels": 12.6}], "agreement": {"BEB on G₀W₀'s levels against BEB on Hartree–Fock's levels": {"on_each_member's_sign": {"agree": 3, "disagree": 0}, "on_each_pair's_order": {"agree": 3, "disagree": 0}, "mean_difference": 2.77, "mean_absolute_difference_as_percent_of_the_mean_size": 14.3, "mean_absolute_difference_in_changes_between_members_as_percent_of_their_mean_size": 16.2}}}, {"quantity": "the mean static electronic polarisability, in Å³", "methods_and_checks": ["ωB97M-V without its VV10 term, in PySCF, with all electrons in x2c-TZVPPall and diffuse functions. The polarisability is the electronic part alone, from the dipole in small static fields. The check that follows covers only the members that are marked as within it. On 16 measured polarisabilities (of hydrides, halides, three metallocenes and OsO4), ωB97M-V is off by a mean of 0.31 Å³ (3.6%), which passes the limit of 6% that was set beforehand, as do its trends."], "members": [{"member": "ZrCp2", "ωB97M-V": 23.1}, {"member": "ZrCp(NH2)", "ωB97M-V": 19.2}, {"member": "Zr(NH2)2", "note": "The methods disagree on the spin of Zr(NH2)2: the triplet is lower in PBE0-D3(BJ) and r²SCAN-D4, by up to 0.05 eV. The relaxed Zr(NH2)2 is taken as the singlet in every method. In ωB97M-V, Zr(NH2)2 is a mixture of spins (⟨S²⟩ is 0.58, against 0.00 for a pure singlet), and no energy is corrected for that.", "ωB97M-V": 15.6}]}]}